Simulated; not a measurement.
{"formula": "Sc2Se3", "space_group": "C2/m", "property": "surface energy and band edges", "of": {"face": "(1 0 -1)", "termination": "Sc2Se3, with Sc2Se3 at 2.72 Å beneath it as cut"}, "method": {"name": "r²SCAN on a slab, with HSE06 for the band edges that are marked so", "program": "dft", "known_error": "In our tests on ten faces, ionisation energies were on average 0.4 eV off in HSE06 and 0.8 in r²SCAN, and up to 1.1 and 1.7 too low (MgO), and seven faces' affinities 0.3 and 0.4 eV off on average, and up to 0.9 and 1.2; the surface energy is untested."}, "notes": ["The cut breaks 9.0 Sc–Se (2.69 to 2.75 Å) bonds per nm², for the two new faces together.", "The slab is bare and stoichiometric. A learned potential (PET-OMat) chose its cut and starting positions, from which r²SCAN relaxed it, with its middle held. A reconstruction may have been missed."], "structure": {"cell": {"a": 6.67, "b": 11.542, "c": 6.666, "beta": 109.55}, "sites": [["Sc", "2a", 0, 0, 0], ["Sc", "2d", 0, 0.5, 0.5], ["Sc", "4g", 0, 0.3339, 0], ["Se", "4i", 0.2565, 0, 0.7514], ["Se", "8j", 0.2487, 0.3362, 0.7553]], "relaxed_in": "r²SCAN", "starting_structure": "a calculated one from the Alexandria database", "slab": {"atoms": 60, "thickness_A": 16.3, "surface_cell": {"a": 7.69, "b": 11.54, "gamma": 90.0}}}, "values": {"surface_energy_J_per_m2": 0.48, "ionisation_energy_eV": 5.45, "electron_affinity_eV": 4.52, "ionisation_energy_hse06_eV": 5.68, "electron_affinity_hse06_eV": 4.28, "gap_at_face_eV": 0.93, "tensile_surface_stress_averaged_over_directions_N_per_m": 0.9, "outer_atoms_move_out_from_slab_middle_A": {"Se": {"least": -0.04, "greatest": 0.33}, "Sc": -0.16}}, "ground_state": {"method": "r²SCAN", "program": "dft", "energy_above_hull_meV_per_atom": 0, "magnetic_order": "none"}, "notes_on_the_results": {"notes": ["The remaining notes are on the crystal's structure and ground state.", "At its size, the gap in r²SCAN is typically 20 to 40% too narrow, by our tests, and can be under half the real one."]}, "run_times": {"this_property": ["The learned potential PET-OMat, first guess at the structure, which DFT may not use (10 atoms): 10 s on 4 vCPUs (AMD EPYC).", "The learned potential PET-OMat, screening and relaxations of candidate slabs, 3 runs (at most 128 atoms): from 31 s (1 face) to 6.0 min (17 faces) on 16 vCPUs (AMD EPYC), summing to 7.2 min.", "r²SCAN relaxation in a fixed cell, 6 runs (cell with vacuum): from 23 s (30 atoms, 16 k-points, 4 steps) to 63 s (60 atoms, 9 k-points, 5 steps) on 16 vCPUs (AMD EPYC), summing to 3.9 min.", "r²SCAN single point, 9 runs: from 12 s (40 atoms, 4 k-points, cell with vacuum) to 44 s (60 atoms, 12 k-points, cell with vacuum) on 16 vCPUs (AMD EPYC), summing to 3.8 min.", "r²SCAN single point, 3 runs: from 18 s (10 atoms, 156 k-points) to 20 s (10 atoms, 150 k-points) on 4 vCPUs (AMD EPYC), summing to 57 s.", "r²SCAN single point with band energies, 3 runs (cell with vacuum): from 52 s (40 atoms, 25 k-points, bands at 20 k-points) to 95 s (60 atoms, 12 k-points, bands at 17 k-points) on 16 vCPUs (AMD EPYC), summing to 3.9 min.", "r²SCAN single point with band energies, 2 runs (10 atoms, bands at 1 k-point): 12 s (4×4×4 k-mesh) and 15 s (84 k-points) on 4 vCPUs (AMD EPYC).", "HSE06 single point, 4 runs: from 19 s (10 atoms, 4×4×4 k-mesh) to 2.3 min (40 atoms, 6 k-points, cell with vacuum) on 16 vCPUs (AMD EPYC), summing to 5.0 min.", "Together these used 6.4 vCPU-hours.", "These runs were for 3 cuts of its faces together."]}}